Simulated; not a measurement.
{"formula": "Sr2Ir4AlGe3", "space_group": "P-4m2", "property": "optical response and colour of a metal", "method": {"name": "r²SCAN", "program": "dft", "known_error": "In our tests on 21 metals, its reflectance near 633 nm missed the measured one by 4 percentage points in the median, but by 19 to 28 in copper, TiN and AuAl₂, and in an earlier test by 38 in VN."}, "notes": ["The spectrum is that of independent particles, without local fields or spin–orbit coupling. The free electrons' damping isn't calculated, but taken as 0.1 eV. The transitions between bands are smeared by 0.1 eV, and their lifetimes, which would smooth peaks and dips, are left out.", "A reflectance is a flat surface's at normal incidence, and the colour is that of its mirror reflection in daylight. They and ε are means over polarisations. The film is free-standing and has that mean ε, and the sunlight is AM1.5G. The sphere is far smaller than the wavelength, and a value for a range is a mean over photon energy. The dip is the lowest clear local minimum from 390 to 750 nm, and its place is only rough.", "The lowest plasmon is taken as the first energy at which ε₁ rises through zero with an ε₂ under 2, or under 5 if that zero is sharp. The strongest peak of energy loss can lie far higher. Over 8 eV ε₁ often grazes zero, so the plasmon can be many eV wide, and another zero could have counted. Its energy hasn't been tested against measurement."], "values": {"unscreened_plasma_energy_of_free_electrons_eV": 3.89, "least_unscreened_plasma_energy_over_polarisations_eV": 2.86, "polarisation_of_plasmon_and_onset": "across c", "lowest_plasmon_eV": 14.72, "interband_onset_eV": null, "reflectance_percent": {"450 nm": 51, "550 nm": 48, "633 nm": 55, "650 nm": 55}, "permittivity_at_633_nm": {"ε1": -2.1, "ε2": 16}, "dip_in_reflectance": {"wavelength_nm": 530, "reflectance_percent": 47}, "interband_ε2": {"0.5 eV": 58, "0.75 eV": 49, "1 eV": 32, "1.25 eV": 25, "1.5 eV": 21, "2 eV": 15, "3 eV": 11, "5 eV": 5.5}, "plasmonic_quality_−ε1/ε2_at_633_nm": 0.13, "colour_CIELAB": {"L*": 76, "a*": 5, "b*": -1, "C*": 5}, "sunlight_absorbed_by_an_opaque_piece_percent": 43, "daylight_through_a_10_nm_film_percent": 30, "width_of_hyperbolic_range_eV": 0.0, "absorption_of_a_small_sphere_in_water_um2_per_um3": {"400 to 700 nm": 19, "700 to 1350 nm": 5.8}, "mean_interband_ε2_from_800_to_2500_nm": 36}, "structure": {"cell": {"a": 4.226, "c": 10.482}, "sites": [["Sr", "2g", 0, 0.5, 0.2481], ["Ir", "1a", 0, 0, 0], ["Ir", "1b", 0.5, 0.5, 0], ["Ir", "2g", 0, 0.5, 0.6301], ["Al", "1c", 0.5, 0.5, 0.5], ["Ge", "1d", 0, 0, 0.5], ["Ge", "2g", 0, 0.5, 0.8748]], "relaxed_in": "r²SCAN", "starting_structure": "a calculated one from the Alexandria database"}, "ground_state": {"method": "r²SCAN", "program": "dft", "energy_above_hull_meV_per_atom": 57, "magnetic_order": "none"}, "notes_on_the_results": {"notes": ["The free electrons' plasma energy is 3.89 eV (4.3 across c and 2.9 along c). The plasmon is given for light polarised across c, where the crystal conducts best. That polarisation's ε₁ first rises through zero at 1.00 eV, but with an ε₂ of 24 that is too damped to count as a plasmon. The lowest zero that is sharp, or has little loss, is the plasmon at 14.72 eV.", "Up to 8 eV, the mean ε₂ of the transitions between bands has a local peak of 59 at 0.6 eV. For light polarised across c, the ε₂ of the transitions between bands is already over 1 at 0.3 eV, the lowest energy that is looked at, so no onset is given. A clear window, in which it stays under 1 just above the plasmon, is looked for only where the plasmon lies under 5 eV.", "At 633 nm, by axis, ε is 0.62 + 18i across c and −7.5 + 12i along c. Depending on the polarisation, it reflects 51% across c and 61% along c, a contrast of 10 points.", "The absorption of a small sphere of it in water has no strong, clear peak between 0.5 and 5 eV, but rises to 62 μm² per μm³ by 5 eV. The sphere's plasmon needs ε₁ near −3.5 and a small ε₂.", "From 1.30 eV to 2.49 eV, ε₁ is negative for one polarisation and positive for another, and that is the widest of several such stretches. But to count as hyperbolic it has to be larger in size than ε₂ in both, and no such range is 0.05 eV wide. Within that stretch it comes nearest at 1.44 eV, where ε is 3.1 + 21i across c and −18 + 24i along c."]}, "run_times": {"this_property": ["r²SCAN single point with independent-particle optics (10 atoms, 300 k-points, 75-point k-mesh for the optics, 156 bands, k·p interpolation between the k-points): 2.1 min on 4 vCPUs (Intel Xeon)."]}}